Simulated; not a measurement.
{"formula": "Ga2O3", "space_group": "C2/m", "property": "a dopant's or impurity's charge states, levels and formation energy", "of": {"defect": "Ce on Ga's site", "site": ["Ga", "4i", 0.3413, 0, 0.1856]}, "series": ["Guests on Ga's site in Ga2O3 (C2/m)", "Ce on Ga's site in different crystals"], "results": {"r²SCAN": {"method": {"name": "r²SCAN supercell at one k-point, searched from several starting structures in PBEsol, corrected for its size, and set against HSE06's band edges, with the energies of the states that are stable or nearly so from a larger supercell of 160 atoms", "program": "VASP 6.6.1 for the supercells and the alignment of the band edges, and our DFT code for the host's permittivities, gap in HSE06 and competing phases, with our own scripts for the search, the relaxations and the size correction", "known_error": "Levels of a 4f shell weren't checked against measurement. In r²SCAN, Eu's lay 1.1 and 2.9 eV nearer the valence band, in two crystals, than an empirical model of spectra puts them. Formation energies were checked only for 8 interstitial 3d metals in Si, and were 0.43 eV (16%) from measured ones on average, and mostly too low.", "formation_energies": "They are VASP's, all lowered by 0.04 eV, which is our DFT code's difference from it on single points at a charge of +1, each with its own elements. That is because VASP's PAW files here are lighter."}, "values": {"host_band_gap_in_HSE06_eV": 4.2, "stable_charges": [1, 0], "further_charges_may_be_stable": true, "transition_levels": [{"charges": "+1/0", "above_valence_band_eV": null, "below_conduction_band_eV": null}], "formation_energy_with_fermi_level_at_valence_band_top_eV": {"+1": -1.36, "0": null}, "formation_energy_with_fermi_level_in_mid_gap_eV": 0.74, "growth_for_these_energies": {"favours_the_defect": "most", "chemical_potentials_from_elements_at_0_K_eV": {"Ce": -4.46, "Ga": -0.17}, "in_equilibrium_with": ["solid GaO from our own calculations", "solid Ce₁₁O₂₀ from the Materials Project"]}, "unpaired_electrons": {"+1": 0, "0": 1}}, "bader_charges": {"method": "Bader's partition of r²SCAN's density in our DFT code, on VASP's structures and spins, in units of e. They are usually much smaller than formal charges.", "by_the_cell's_charge": {"+1": {"guest": 2.41, "atom_that_it_replaces": 2.03, "nearest_neighbours": [{"element": "O", "count": 6, "mean_charge": -1.29, "in_the_perfect_crystal": -1.33}]}}}, "second_code": {"method": "Our DFT code repeated the stable states in r²SCAN as single points on VASP's structures and spins, with its own PAW files and its own energies of the elements. It then searched each for a lower electronic state, with the spin free and the atoms held. The structures, the band edges, any change in a larger supercell and any hydrogen-like estimate are taken from the first calculation, so those aren't checked. For a localised carrier only the closed shell at its structure was repeated, since its energy is taken from that.", "formation_energy_from_the_elements_in_mid_gap": {"VASP_eV": -3.51, "dft_eV": -3.54, "difference_as_percent": -1.0}, "search_by_charge": {"+1": "It found no state more than 0.05 eV lower."}}}, "HSE06": {"method": {"name": "HSE06 supercell at one k-point, with the atoms relaxed from where r²SCAN left them after a search in PBEsol, and corrected for its size, with r²SCAN's changes of energy in a larger supercell of 160 atoms", "program": "Our DFT code, after the semilocal runs in VASP 6.6.1, with our own scripts for the search, the relaxations and the size correction", "known_error": "Levels of a 4f shell weren't checked against measurement. In r²SCAN, Eu's lay 1.1 and 2.9 eV nearer the valence band, in two crystals, than an empirical model of spectra puts them."}, "values": {"host_band_gap_eV": 4.21, "stable_charges": [1, 0], "further_charges_may_be_stable": true, "transition_levels": [{"charges": "+1/0", "above_valence_band_eV": 3.25, "below_conduction_band_eV": 0.95}], "capture_of_a_carrier": {"charge_before": 0, "captures": "hole", "zero_phonon_line_eV": 3.25, "relaxation_energy_eV": 1.09, "mean_phonon_energy_meV": 73, "huang_rhys_factor": 15.1, "classical_barrier_to_nonradiative_capture_eV": 1.06, "emission_peak_if_radiative_eV": 2.16, "emission_width_at_300_K_eV": 0.7}}}, "DD-RSH-CAM": {"method": {"name": "DD-RSH-CAM supercell at one k-point, with the atoms relaxed from where r²SCAN left them after a search in PBEsol, and corrected for its size, with r²SCAN's changes of energy in a larger supercell of 160 atoms", "program": "Our DFT code, after the semilocal runs in VASP 6.6.1, with our own scripts for the search, the relaxations and the size correction", "known_error": "Levels of a 4f shell weren't checked against measurement. In r²SCAN, Eu's lay 1.1 and 2.9 eV nearer the valence band, in two crystals, than an empirical model of spectra puts them."}, "values": {"host_band_gap_eV": 5.72, "stable_charges": [1, 0], "further_charges_may_be_stable": true, "transition_levels": [{"charges": "+1/0", "above_valence_band_eV": 4.34, "below_conduction_band_eV": 1.38}], "capture_of_a_carrier": {"charge_before": 0, "captures": "hole", "zero_phonon_line_eV": 4.34, "relaxation_energy_eV": 1.28, "mean_phonon_energy_meV": 74, "huang_rhys_factor": 17.2, "classical_barrier_to_nonradiative_capture_eV": 1.83, "emission_peak_if_radiative_eV": 3.06, "emission_width_at_300_K_eV": 0.77}}}}, "formation_energy_from_the_elements_in_mid_gap": {"about": "The guest comes from its element at 0 K, and any atom that it replaces returns to its own, so no compound limits their chemical potentials. The Fermi level is in the middle of HSE06's gap, and each method has its own lowest charge there. The elements have r²SCAN's structures and magnetic orders in each method, but for weak moments and moves worth under 0.05 eV, and any change that r²SCAN found in a larger supercell is added in each. Unless it's noted otherwise, the r²SCAN and rev-vdW-DF2 values are VASP's, shifted by our DFT code's difference from it on single points in r²SCAN. The HSE06 value comes from the same code and supercells as its levels, with no dispersion forces. The rev-vdW-DF2 value comes from single points in VASP on r²SCAN's structures and spins, at each charge within 0.5 eV of the lowest in r²SCAN. HSE06's and rev-vdW-DF2's formation energies haven't been checked against measurements. HSE06's value rests on elemental Ce, and a hybrid is poorly suited to a metal with partly filled d bands.", "r²SCAN": {"program": "VASP, shifted towards our DFT code", "charge": 1, "energy_eV": -3.54}, "HSE06": {"program": "our DFT code", "charge": 1, "energy_eV": -4.01, "by_charge_with_fermi_level_at_valence_band_top_eV": {"+1": -6.11, "0": -2.86}}, "rev-vdW-DF2": {"program": "VASP, shifted towards our DFT code", "charge": 1, "energy_eV": -3.3}, "agreement": {"on_the_sign": "they agree", "spread_eV": 0.71, "spread_as_percent_of_the_mean_size": 20}}, "explaining_quantities": {"about": "These are for the first supercell, and the charges that came out stable, except those whose energy is only an estimate. Each functional relaxes from the last one's structure, and stops once it's predicted to gain under 8 meV more (16 in r²SCAN, after its first step), so distances may be a few hundredths of an Å off its own minimum, or still the last one's. One k-point can split bonds that should be equal, by as much as 6% for a soft centre in a narrow gap, and so a splitting of that size doesn't show a real distortion. A guest's move off its site may be false too. Orbitals are Kohn–Sham ones at the supercell's one k-point, which misses the band edges, and count from that functional's own valence-band top with no correction for the cell's charge, so they aren't transition levels. The nearest atoms needn't all be bonded.", "host_band_edges_on_r²SCAN's_structure_with_the_mean_potentials_aligned": {"r²SCAN": {"valence_band_top_eV": 0.0, "conduction_band_bottom_eV": 3.0}, "HSE06": {"valence_band_top_eV": -0.86, "conduction_band_bottom_eV": 3.34}}, "host_static_permittivity_in_r²SCAN_principal_values": [10.1, 10.5, 12.4], "r²SCAN": {"moments_and_shares": "within VASP's atomic spheres", "nearest_atoms_of_the_replaced_atom_Å": {"O": [1.94, 1.95, 1.95, 2.01, 2.07, 2.07]}, "by_charge": {"+1": {"nearest_atoms_Å": {"O": [2.16, 2.16, 2.17, 2.28, 2.32, 2.33]}, "guest_off_its_site_Å": 0.22, "largest_move_of_a_host_atom_Å": 0.33, "the_cell's_moment_μB": 0, "highest_filled_orbital": {"eV": -0.07, "percent_on_the_guest": 0}, "lowest_empty_orbital": {"eV": 2.03, "percent_on_the_guest": 99}}, "0": {"is_settled": false, "nearest_atoms_Å": {"O": [2.19, 2.21, 2.21, 2.33, 2.38, 2.39]}, "guest_off_its_site_Å": 0.26, "largest_move_of_a_host_atom_Å": 0.39, "percent_of_the_trapped_carrier_on_the_guest": 99}}}, "HSE06": {"moments_and_shares": "Hirshfeld's and Voronoi's, in our DFT code", "nearest_atoms_of_the_replaced_atom_Å": {"O": [1.94, 1.94, 1.94, 2.01, 2.08, 2.08]}, "by_charge": {"+1": {"nearest_atoms_Å": {"O": [2.13, 2.14, 2.14, 2.25, 2.3, 2.31]}, "guest_off_its_site_Å": 0.2, "largest_move_of_a_host_atom_Å": 0.3, "the_cell's_moment_μB": 0, "highest_filled_orbital": {"eV": -0.09, "percent_on_the_guest": 0}, "lowest_empty_orbital": {"eV": 4.17, "percent_on_the_guest": 96}}, "0": {"nearest_atoms_Å": {"O": [2.22, 2.24, 2.24, 2.36, 2.4, 2.41]}, "guest_off_its_site_Å": 0.25, "largest_move_of_a_host_atom_Å": 0.42, "the_cell's_moment_μB": 1, "highest_filled_orbital": {"eV": 3.31, "percent_on_the_guest": 96}, "lowest_empty_orbital": {"eV": 5.18, "percent_on_the_guest": 1}}}}, "DD-RSH-CAM": {"moments_and_shares": "Hirshfeld's and Voronoi's, in our DFT code", "nearest_atoms_of_the_replaced_atom_Å": {"O": [1.94, 1.94, 1.94, 2.01, 2.08, 2.08]}, "by_charge": {"+1": {"nearest_atoms_Å": {"O": [2.13, 2.13, 2.14, 2.25, 2.31, 2.31]}, "guest_off_its_site_Å": 0.2, "largest_move_of_a_host_atom_Å": 0.3, "the_cell's_moment_μB": 0, "highest_filled_orbital": {"eV": -0.09, "percent_on_the_guest": 0}, "lowest_empty_orbital": {"eV": 6.66, "percent_on_the_guest": 3}}, "0": {"nearest_atoms_Å": {"O": [2.23, 2.24, 2.24, 2.36, 2.41, 2.43]}, "guest_off_its_site_Å": 0.25, "largest_move_of_a_host_atom_Å": 0.44, "the_cell's_moment_μB": 1, "highest_filled_orbital": {"eV": 2.14, "percent_on_the_guest": 94}, "lowest_empty_orbital": {"eV": 6.74, "percent_on_the_guest": 1}}}}}, "structure": {"host": {"relaxed_in": "r²SCAN", "relaxed_by": "our DFT code", "cell": {"a": 12.256, "b": 3.04, "c": 5.809, "beta": 103.81}, "sites": [["Ga", "4i", 0.0905, 0, 0.2948], ["Ga", "4i", 0.3413, 0, 0.1856], ["O", "4i", 0.1642, 0, 0.6091], ["O", "4i", 0.1733, 0, 0.0635], ["O", "4i", 0.4963, 0, 0.7562]], "starting_structure": "a measured one from the Crystallography Open Database"}, "defect_in_r²SCAN": {"supercell_vectors_Å": [[7.517, 1.52, -5.638], [-6.128, 7.599, -0.002], [4.74, 7.599, 5.643]], "the_16_nearest_atoms_from_the_guest_by_charge_Å": {"+1": [["O", 2.15, 0.0, 0.16], ["O", -0.48, 1.8, 1.1], ["O", -0.48, -1.8, 1.11], ["O", -2.08, 0.01, -0.94], ["O", 0.12, -1.64, -1.64], ["O", 0.11, 1.65, -1.64], ["O", 1.04, 0.0, 2.81], ["Ga", -0.03, -3.15, -0.22], ["Ga", -0.03, 3.16, -0.23], ["Ga", 0.1, 1.6, 2.85], ["Ga", 0.1, -1.6, 2.85], ["Ga", -1.79, -1.54, -2.32], ["Ga", -1.79, 1.55, -2.31], ["Ga", -3.38, -0.01, 0.4], ["Ga", 3.03, -1.59, 0.45], ["Ga", 3.03, 1.6, 0.43]], "0, not settled": [["O", 2.18, 0.01, 0.12], ["O", -0.54, -1.85, 1.09], ["O", -0.53, 1.85, 1.08], ["O", -2.1, 0.01, -1.01], ["O", 0.09, -1.67, -1.69], ["O", 0.09, 1.68, -1.69], ["O", 1.02, 0.0, 2.8], ["Ga", -0.04, -3.14, -0.24], ["Ga", -0.05, 3.15, -0.26], ["Ga", 0.08, 1.61, 2.78], ["Ga", 0.08, -1.6, 2.79], ["Ga", -1.79, -1.53, -2.35], ["Ga", -1.8, 1.55, -2.34], ["Ga", -3.38, 0.0, 0.35], ["Ga", 3.02, -1.57, 0.41], ["Ga", 3.01, 1.6, 0.4]]}}}, "notes": {"on all the methods": ["Charges from +1 to −1 were calculated, in a supercell of 80 atoms whose images lie 9.5 Å apart. There, at one mean-value k-point, away from Γ, VASP relaxed 34 defect structures with PBEsol, and then, with r²SCAN, the best at each charge that the defect held. A relaxation stops, often at its first step in the second functional, once it is predicted to gain under 4 meV more in the first or 8 meV in the second (16 after its first step), and that gain is counted. One that runs out of steps may have up to 50 meV left. The size correction (after Kumagai and Oba) uses a static permittivity of 10.1 to 12.5 by axis. Of the structures in PBEsol, 4 began from random distortions on the reported site, at a charge of +1. Where PBEsol left other forms near the best there, the lowest few were relaxed in r²SCAN too. That stage found no clearly lower state that is counted. Each of two sites of Ga had its own search through the charges. The numbers here are for the site Ga2, on which the defect costs least in r²SCAN, to within 0.05 eV, at a charge of 0.", "The levels on the other site are only for information, and are from r²SCAN's energies in the first supercell, counted from HSE06's valence-band top. On Ga1 it costs 0.54 eV more in mid-gap, and has (+1/0) at 2.23 eV.", "Only the nearest neighbours are listed, so longer bonds may be left out.", "An element's sites are numbered in the order in which the structure lists them.", "Every value leaves out spin–orbit coupling, which in r²SCAN hardly changes the host's gap.", "The host was relaxed with its symmetry kept. On a coarser k-mesh that both codes took, VASP's gap with the supercell's PAW files differs from our DFT code's in HSE06 by −0.022 eV (−0.5%), and in DD-RSH-CAM by −0.020 eV (−0.4%).", "DD-RSH-CAM's share of exact exchange comes from the electronic permittivity in r²SCAN, and wasn't made self-consistent. Fitted to the screening in the random-phase approximation on r²SCAN's bands, its inverse range is 1.48 Å⁻¹.", "The search can still miss a lower structure. In 91 settled defects of a random sample, twelve further random starting structures at each charge that they held lowered the least energy at some Fermi level by over 0.1 eV in 11, in r²SCAN's first supercell. The median of those falls was 0.4 eV (17% of the gap), and the largest 1.9 eV. Counting unstable charges too, 27 of 424 states fell by over 0.1 eV. This record's values include no such further random structures.", "To scale any error here, 0.1 eV is 2.4% of this crystal's gap in HSE06. The tests and other runs of ours that the methods' notes cite mostly used earlier builds of the programs."], "on r²SCAN": ["Aligned by the mean electrostatic potential, HSE06's valence-band top lies 0.86 eV below r²SCAN's, and its conduction-band bottom 0.34 eV above r²SCAN's, whose gap is 3.00 eV with the supercell's settings. Unless it is said below, a deep level stays put while those edges move, so its depth changes by that edge's shift.", "With r²SCAN, VASP also relaxed the states that are stable or nearly so in a larger supercell, of 160 atoms whose images lie 12.2 Å apart, and corrected them likewise. That changed their energies by −0.01 eV at +1 and −0.04 eV at 0 with the electron trapped. The results include those changes, while the structures and the relaxation that follows a capture are the first cell's. Any other charge takes the change of the nearest one that was repeated without a trapped carrier. Counting from the valence-band top, the first cell alone gave (+1/0) at 2.29 eV. Not all of that is settled.", "It isn't known whether the defect can turn negative.", "At a charge of +1, it has 6 O at 2.16 to 2.33 Å, where Ga had 6 O at 1.94 to 2.08 Å. At a charge of 0 the defect has the localised electron. 99% of its orbital is on one Ce. The Ce's 7 bonds to O, of 2.16 to 2.99 Å, change by between −0.02 and +0.06 Å.", "The following capture's numbers are only for information, and aren't settled, since the energy of one of its two charges isn't. At a charge of 0 the defect can capture a hole from the valence-band top, which frees 2.26 eV. The atoms then move, by 1.0 amu^½ Å in mass-weighted distance, and give 0.65 eV to phonons, so the emission peaks at 1.61 eV. Of that relaxation, 0.34 eV is the correction for the cell's size, mostly for the ions' polarisation beyond it. The motion and its forces are only those within the cell. By the forces that set off that motion, the phonons' mean energy is 73 meV, and so the Huang–Rhys factor is 8.9. That makes the band 0.51 eV wide at half its height in the cold, and 0.55 eV at 300 K. The two states' parabolas cross 0.99 eV up, which is the classical barrier to capture without light. Any error in HSE06's gap passes into these energies.", "Where Ce has a partly filled d or f shell, its levels are less sure, since r²SCAN misplaces such a shell. Spin–orbit coupling is left out, though it is strong in the f shell of Ce. At a charge of −1 the extra electrons spread widely from each of the search's usual starting structures that settled in PBEsol, whose conduction band lies too low. So four distorted starting structures were relaxed again at a k-point where that band lies 1.19 eV higher. None gave a settled structure with those electrons localised in the gap. A DX centre isn't ruled out.", "At a charge of 0 the electron settles deeply on Ce, whose empty levels r²SCAN may put far too low, so that charge's energy and levels aren't settled.", "These numbers aren't settled, and are only for information. With the Fermi level at the valence-band top, the formation energy came out at 0.90 eV at a charge of 0. A localised carrier's energy is from an orbital of the distorted cell without it, and moves with its band edge from r²SCAN to HSE06. Counted from the valence-band top, the runs put the level (+1/0) at 2.26 eV.", "O₂ is taken as no richer than at 1000 K and 1 bar, and all else is at 0 K. With the Fermi level less than 1.36 eV above the valence-band top its energy is below zero, so it would form until it had pushed the Fermi level back.", "HSE06 often makes so wide a gap too narrow, by a few tenths of an eV or, in the widest, by over 2 eV, so levels may lie further from one edge or both than is given, and one just inside the true gap may be missed. The edges' error also passes into the formation energies of charged states, and of those with a shallow or localised carrier.", "The chemical potentials rest on energies at 0 K in r²SCAN, by our DFT code, of the elements, the host and any competing phases, each relaxed within its symmetry and searched for lower magnetic states in small cells. Those phases were picked from lists of known and predicted crystals by earlier calculations and learned potentials' estimates, so one may have been missed. Unmeasured cells that seem to be only the host with a little of the guest weren't counted.", "The potentials depend on a compound of which our lists have no measured structure. If it isn't really so stable, the defect would usually cost less."], "on HSE06": ["Our DFT code then relaxed the perfect cell and four of the defect's structures in HSE06, on the same lattice. The perfect cell's atoms moved by up to 0.02 Å, which gained 0.03 eV, and the defect's structures were given the same moves beforehand. The valence-band top and the gap of 4.21 eV are HSE06's by our DFT code for the crystal's own cell, whose atoms were relaxed likewise, but on a k-mesh and with its symmetry kept. That widened the gap by 0.01 eV.", "At each structure's end our DFT code searched for a lower electronic state, with the net spin free. The atoms were held in that search, so it can miss a state that is lower only once they have moved. For the states that count it found none more than 0.03 eV lower.", "With r²SCAN, VASP also relaxed the states that are stable or nearly so in a larger supercell, of 160 atoms whose images lie 12.2 Å apart, and corrected them likewise. That changed their energies by −0.01 eV at +1 and −0.04 eV at 0. HSE06 wasn't run in that cell, and its energies at those charges are given the same changes. Any other charge takes the change of the nearest one that was repeated without a trapped carrier. Where its own electron is spread and not trapped, that state takes the change of the one without it.", "As the Fermi level rises through the gap, the defect's charge goes from +1 to 0. (+1/0) lies 3.25 eV above the valence-band top and 0.95 eV below the conduction-band bottom. No negative state was found to be stable in the gap (but no starting structure put a second electron into the first one's distortion).", "Counting from the valence-band top, the study from r²SCAN's energies, in HSE06's gap of 4.20 eV on r²SCAN's structure, has (+1/0) at 2.26 eV. That study's energy at a charge of 0 isn't plain r²SCAN's, whose self-interaction tends to spread a carrier. The trapped electron's energy is taken from its orbital, as calculated in the same structure without that carrier. Not all of that study's levels are settled.", "At a charge of +1, it has 6 O at 2.13 to 2.31 Å, where Ga had 6 O at 1.94 to 2.08 Å. At a charge of 0, with one unpaired electron and 98% of the atoms' spin on one Ce, it has 6 O at 2.22 to 2.41 Å, where Ga had 6 O at 1.94 to 2.08 Å.", "The defect's own relaxation in HSE06 gained 0.06 eV at +1 and 0.05 eV at 0. With self-interaction taken out, the study in r²SCAN traps an electron 1.93 eV from the conduction-band bottom, at a charge of 0. Methods can differ by half an eV or more on such a carrier, even on one structure.", "At a charge of 0 the defect can capture a hole from the valence-band top, which frees 3.25 eV. The atoms then move, by 1.4 amu^½ Å in mass-weighted distance, and give 1.09 eV to phonons, so the emission peaks at 2.16 eV. Of that relaxation, 0.37 eV is the correction for the cell's size, mostly for the ions' polarisation beyond it. The motion and its forces are only those within the cell. By the forces that set off that motion, the phonons' mean energy is 73 meV, and so the Huang–Rhys factor is 15. That makes the band 0.66 eV wide at half its height in the cold, and 0.70 eV at 300 K. The two states' parabolas cross 1.1 eV up, which is the classical barrier to capture without light. Any error in HSE06's gap passes into these energies. Stiff modes rule the phonons' mean energy, so the Huang–Rhys factor is a lower bound. This isn't the light of a transition within Ce's own d or f shells, which wasn't calculated. This hybrid's light, as it's calculated here, wasn't checked against measurement.", "Where Ce has a partly filled d or f shell, its levels are less sure, since its starting structures and spins come from semilocal functionals, and a hybrid too can misplace such a shell. Spin–orbit coupling is left out, though it is strong in the f shell of Ce. At a charge of −1 the extra electrons spread widely from each of the search's usual starting structures that settled in PBEsol, whose conduction band lies too low. So four distorted starting structures were relaxed again at a k-point where that band lies 1.19 eV higher. None gave a settled structure with those electrons localised in the gap. A DX centre isn't ruled out.", "These further numbers aren't settled. A state at a charge of −1 isn't counted, since a carrier is held only weakly or loosely, and a distortion that wasn't calculated might trap it. If it is counted, then by HSE06's own states, at +1, 0 and −1, the uncounted state at a charge of −1 misses being stable by 2.07 eV.", "HSE06 often makes so wide a gap too narrow, by a few tenths of an eV or, in the widest, by over 2 eV, so levels may lie further from one edge or both than is given, and one just inside the true gap may be missed."], "on DD-RSH-CAM": ["Our DFT code then relaxed the perfect cell and four of the defect's structures in DD-RSH-CAM, on the same lattice. The perfect cell's atoms moved by up to 0.06 Å, which gained 0.18 eV, and the defect's structures were given the same moves beforehand. The valence-band top and the gap of 5.72 eV are DD-RSH-CAM's by our DFT code for the crystal's own cell, whose atoms were relaxed likewise, but on a k-mesh and with its symmetry kept. That widened the gap by 0.04 eV. DD-RSH-CAM's share of exact exchange falls from 100% at short range to 26% at long range, which is the inverse of the crystal's electronic permittivity, and is half way between at 0.3 Å.", "At each structure's end our DFT code searched for a lower electronic state, with the net spin free. The atoms were held in that search, so it can miss a state that is lower only once they have moved. For the states that count it found none more than 0.03 eV lower.", "With r²SCAN, VASP also relaxed the states that are stable or nearly so in a larger supercell, of 160 atoms whose images lie 12.2 Å apart, and corrected them likewise. That changed their energies by −0.01 eV at +1 and −0.04 eV at 0. DD-RSH-CAM wasn't run in that cell, and its energies at those charges are given the same changes. Any other charge takes the change of the nearest one that was repeated without a trapped carrier. Where its own electron is spread and not trapped, that state takes the change of the one without it.", "As the Fermi level rises through the gap, the defect's charge goes from +1 to 0. (+1/0) lies 4.34 eV above the valence-band top and 1.38 eV below the conduction-band bottom. No negative state was found to be stable in the gap (but no starting structure put a second electron into the first one's distortion).", "Counting from the valence-band top, the study from r²SCAN's energies, in HSE06's gap of 4.2 eV, has (+1/0) at 2.26 eV. That puts (+1/0) 1.93 eV below HSE06's conduction-band bottom. That study's energy at a charge of 0 isn't plain r²SCAN's, whose self-interaction tends to spread a carrier. The trapped electron's energy is taken from its orbital, as calculated in the same structure without that carrier. Not all of that study's levels are settled.", "At a charge of +1, it has 6 O at 2.13 to 2.31 Å, where Ga had 6 O at 1.93 to 2.08 Å. At a charge of 0, with one unpaired electron and 99% of the atoms' spin on one Ce, it has 6 O at 2.23 to 2.43 Å, where Ga had 6 O at 1.93 to 2.08 Å, and lies 0.3 Å off the site.", "In DD-RSH-CAM some of the charge is in a band at a charge of −1, so that state is left out.", "The defect's own relaxation in DD-RSH-CAM gained 0.08 eV at +1 and 0.10 eV at 0. With self-interaction taken out, the study in r²SCAN traps an electron 1.93 eV from the conduction-band bottom, at a charge of 0. Methods can differ by half an eV or more on such a carrier, even on one structure.", "At a charge of 0 the defect can capture a hole from the valence-band top, which frees 4.34 eV. The atoms then move, by 1.5 amu^½ Å in mass-weighted distance, and give 1.28 eV to phonons, so the emission peaks at 3.06 eV. Of that relaxation, 0.38 eV is the correction for the cell's size, mostly for the ions' polarisation beyond it. The motion and its forces are only those within the cell. By the forces that set off that motion, the phonons' mean energy is 74 meV, and so the Huang–Rhys factor is 17. That makes the band 0.73 eV wide at half its height in the cold, and 0.77 eV at 300 K. The two states' parabolas cross 1.8 eV up, which is the classical barrier to capture without light. Any error in DD-RSH-CAM's gap passes into these energies. Stiff modes rule the phonons' mean energy, so the Huang–Rhys factor is a lower bound. This isn't the light of a transition within Ce's own d or f shells, which wasn't calculated. This hybrid's light, as it's calculated here, wasn't checked against measurement.", "Where Ce has a partly filled d or f shell, its levels are less sure, since its starting structures and spins come from semilocal functionals, and a hybrid too can misplace such a shell. Spin–orbit coupling is left out, though it is strong in the f shell of Ce. At a charge of −1 the extra electrons spread widely from each of the search's usual starting structures that settled in PBEsol, whose conduction band lies too low. So four distorted starting structures were relaxed again at a k-point where that band lies 1.19 eV higher. None gave a settled structure with those electrons localised in the gap. A DX centre isn't ruled out.", "In our tests on oxides of Zn, Cd or main-group metals, DD-RSH-CAM's gap was usually wider than the measured one, in nine of them by 0.7 eV on average. So this gap may be too wide, and levels may lie nearer one edge or both than is given."]}, "run_times": ["HSE06 single point, with a search for lower states, in our DFT code (80 atoms): 228 s on 8 vCPUs (AMD EPYC).", "HSE06 relaxation, with a search for lower states, in our DFT code (80 atoms): 163 s on 8 vCPUs (AMD EPYC).", "HSE06 band edges of the host in our DFT code (10 atoms): 18 s on 16 vCPUs (AMD EPYC).", "HSE06 relaxation of the host's own cell in our DFT code (10 atoms): 97 s on 8 vCPUs (Intel Xeon).", "HSE06 band edges of the host in our DFT code (10 atoms): 29 s on 8 vCPUs (AMD EPYC).", "HSE06 relaxation, with a search for lower states, in our DFT code, 4 runs (80 atoms): 18 to 41 s each on one H200.", "DD-RSH-CAM single point, with a search for lower states, in our DFT code (80 atoms): 378 s on 8 vCPUs (AMD EPYC).", "DD-RSH-CAM relaxation, with a search for lower states, in our DFT code (80 atoms): 300 s on 8 vCPUs (AMD EPYC).", "DD-RSH-CAM band edges of the host in our DFT code (10 atoms): 24 s on 16 vCPUs (AMD EPYC).", "DD-RSH-CAM relaxation of the host's own cell in our DFT code (10 atoms): 240 s on 8 vCPUs (Intel Xeon).", "DD-RSH-CAM band edges of the host in our DFT code (10 atoms): 210 s on 8 vCPUs (Intel Xeon).", "DD-RSH-CAM relaxation, with a search for lower states, in our DFT code, 4 runs (80 atoms): 35 to 125 s each on one H200.", "HSE06 single point, with a search for lower states, in our DFT code (80 atoms): 17 s on one H200.", "DD-RSH-CAM single point, with a search for lower states, in our DFT code (80 atoms): 20 s on one H200.", "HSE06 single point of a reference in our DFT code, 2 runs (1 to 4 atoms): 25 to 37 s each on 8 vCPUs (AMD EPYC).", "r²SCAN single point, with a search for lower states, in our DFT code, 3 runs (80 atoms): 55 to 61 s each on 8 vCPUs (AMD EPYC).", "r²SCAN single point of a reference in our DFT code, 2 runs (1 to 4 atoms): 3 to 4 s each on 8 vCPUs (AMD EPYC)."]}